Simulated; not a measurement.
{"formula": "Na2LiTlCl6", "space_group": "R3", "property": "Bader charges", "method": {"name": "r²SCAN+rVV10, with Bader's analysis of the density", "program": "our DFT code", "known_error": "In our tests on over 100 crystals, our DFT code's and VASP's mean charges of an element differed by 0.01 e in the median, and by about 0.3 e at most, in perchlorates, where our DFT code's match a calculation with all the electrons."}, "notes": ["A Bader charge is not an oxidation state: in a salt it's usually smaller, and in an alloy it also counts how the atoms share the space.", "Our own script averages the atoms' charges, and gives any maximum of the density on a bond between two like atoms of a non-metal or metalloid to those atoms.", "The values leave out spin–orbit coupling.", "The remaining notes are on the crystal's structure and ground state.", "The gap of a halide in r²SCAN+rVV10 is typically 25 to 35% too narrow, by our tests."], "structure": {"cell": {"a": 6.607, "c": 19.623}, "sites": [["Na", "3a", 0, 0, 0], ["Na", "3a", 0, 0, 0.4966], ["Li", "3a", 0, 0, 0.6737], ["Tl", "3a", 0, 0, 0.319], ["Cl", "9b", 0.0081, 0.6455, 0.069], ["Cl", "9b", 0.0115, 0.341, 0.2522]], "relaxed_in": "r²SCAN+rVV10", "starting_structure": "a calculated one from the Alexandria database"}, "values": {"mean_charges_e": {"Na": 0.88, "Li": 0.91, "Tl": 1.39, "Cl": -0.68}, "mean_basin_volumes_Å3": {"Na": 9.0, "Li": 3.8, "Tl": 17.6, "Cl": 33.6}}, "ground_state": {"method": "r²SCAN+rVV10", "program": "our DFT code", "energy_above_hull_meV_per_atom": 9, "magnetic_order": "none"}, "notes_on_the_results": {"notes": ["The basins leave out 2% of the cell, where the density is under 0.001 electrons per bohr³."]}, "run_times": {"this_property": ["Our DFT code, r²SCAN+rVV10 single point with Bader charges (10 atoms, 196 k-points): 59 s on 4 vCPUs (Intel Xeon)."]}}